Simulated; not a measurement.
{"formula": "W3NiB3", "space_group": "Cmcm", "property": "surface energy and work function", "of": {"face": "(1 3 0)", "termination": "2 B, with W2B at 0.22 Å beneath it as cut"}, "method": {"name": "r²SCAN on a slab", "program": "dft", "known_error": "In our r²SCAN tests, work functions were 0.2 eV too low on average and up to 0.7 (37 faces of 16 crystals), and five elements' mean surface energies within 21% of measurement; compounds' are untested."}, "notes": ["The slab has no spin, so any moment that Ni would take up at the face is left out.", "The surface stress is rough: in our test on one face of a metal, it went from 0.8 to 1.9 N/m with the mesh and the thickness.", "The cut breaks 29.3 W–B (2.30 to 2.52 Å), 23.4 W–W (2.84 to 3.19 Å), 11.7 W–Ni (2.66 to 2.68 Å) and 5.9 Ni–B (2.08 Å) bonds per nm², for the two new faces together.", "The slab is bare and stoichiometric. A learned potential (PET-OMat) chose its cut and starting positions, from which r²SCAN relaxed it. A reconstruction may have been missed, and no other thickness was tried.", "The values leave out spin–orbit coupling."], "structure": {"cell": {"a": 3.19, "b": 8.398, "c": 10.731}, "sites": [["W", "4c", 0, 0.0019, 0.25], ["W", "8f", 0, 0.2881, 0.1082], ["Ni", "4a", 0, 0, 0], ["B", "4c", 0, 0.7086, 0.25], ["B", "8f", 0, 0.4122, 0.6038]], "relaxed_in": "r²SCAN", "starting_structure": "a calculated one from the Materials Project", "slab": {"atoms": 70, "thickness_A": 10.5, "surface_cell": {"a": 6.37, "b": 10.73, "gamma": 90.0}}}, "values": {"surface_energy_J_per_m2": 3.04, "work_function_eV": 4.97, "tensile_surface_stress_averaged_over_directions_N_per_m": 5.3, "outer_atoms_move_out_from_slab_middle_A": {"B": -0.02}}, "ground_state": {"method": "r²SCAN", "program": "dft", "energy_above_hull_meV_per_atom": 0, "magnetic_order": "none"}, "run_times": {"this_property": ["The learned potential PET-OMat, first guess at the structure, which DFT may not use (14 atoms): 8 s on 4 vCPUs (Intel Xeon).", "The learned potential PET-OMat, screening and relaxations of candidate slabs, 4 runs: from 42 s (at most 112 atoms, 1 face) to 4.9 min (at most 112 atoms, 13 faces) on 16 vCPUs, summing to 7.7 min.", "r²SCAN relaxation in a fixed cell (70 atoms, 24 k-points, cell with vacuum, 7 steps): 5 s on one H100 GPU.", "r²SCAN relaxation in a fixed cell, 3 runs (cell with vacuum): from 20 s (14 atoms, 144 k-points, 5 steps) to 2.6 min (98 atoms, 20 k-points, 7 steps) on 16 vCPUs (AMD EPYC), summing to 3.6 min.", "r²SCAN single point (70 atoms, 54 k-points, cell with vacuum): 4 s on one H100 GPU.", "r²SCAN single point, 7 runs: from 20 s (14 atoms, 289 k-points, cell with vacuum) to 1.7 min (98 atoms, 42 k-points, cell with vacuum) on 16 vCPUs (AMD EPYC), summing to 5.4 min.", "Together these used 4.5 vCPU-hours and 10 s of an H100.", "These runs were for 4 cuts of its faces together."]}}